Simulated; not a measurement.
{"formula": "Ag2TeO3", "space_group": "P2_1/c", "property": "lattice thermal conductivity", "of": {"temperature_K": 600}, "method": {"name": "the phonons' Boltzmann equation with three-phonon, four-phonon and isotope scattering, and wave-like tunnelling between branches, on forces from r²SCAN", "program": "The DFT code, phono3py 4.13 and FourPhonon 1.3, with our own scripts for the force constants", "known_error": "In our tests near 300 K, some in PBEsol, crystals that were too anharmonic for this method or had imaginary modes came out at 0.3 to 4 times the measured value."}, "notes": ["An element's sites are numbered in the order in which the structure lists them.", "Wavevectors q are in the reciprocal axes of the conventional cell.", "The values leave out spin–orbit coupling.", "The remaining notes are on the crystal's structure and ground state.", "r²SCAN puts Cu's and Ag's filled d levels too high, so such a compound's gap is typically 0.8 to 1.5 eV too narrow, and can close."], "caution": "Some of these results are doubtful; see the notes after them.", "structure": {"cell": {"a": 4.912, "b": 10.467, "c": 7.149, "beta": 93.43}, "sites": [["Ag", "4e", 0.2635, 0.0737, 0.3861], ["Ag", "4e", 0.2625, 0.7521, 0.8867], ["Te", "4e", 0.2427, 0.0978, 0.8642], ["O", "4e", 0.1409, 0.611, 0.6277], ["O", "4e", 0.2424, 0.531, 0.1799], ["O", "4e", 0.2753, 0.2377, 0.6997]], "relaxed_in": "r²SCAN", "starting_structure": "a measured one from the Crystallography Open Database"}, "values": {"conductivity_W_per_m_K": null}, "ground_state": {"method": "r²SCAN", "program": "dft", "energy_above_hull_meV_per_atom": 32, "magnetic_order": "none"}, "notes_on_the_results": {"notes": ["The conductivity isn't settled, since at 600 K the calculated widths of its phonons are on average 40.7% of their frequencies, counting none as over 100%, and we trust this perturbation theory only up to 8%. Without four-phonon scattering, whose calculated rates are unsure once they are so high, the mean width would be 20.3%. The fitted force constants give no imaginary phonon.", "The solution itself came to 0.57 W/(m K), as a mean over directions. That and the figures below may be far off, and count as no values. In our tests, crystals that were too anharmonic mostly came out at 0.4 to 0.9 times their measured conductivities, but CuI at 4 times. The force constants were fitted to the forces in 70 randomly displaced supercells, with Born charges found by perturbation theory with r²SCAN.", "By direction, the solution came to 0.59 W/(m K) along a, 0.61 along b and 0.53 along c, and its principal values are 0.43, 0.61 and 0.68. The lowest lies 36° from the normal to a and b.", "The heat capacity is 2.59 MJ/(m³ K). In displacements as large as classical thermal motion's, the cubic forces are 28% of the harmonic ones. The strongest bonds set that figure, which says little of a loosely held atom. Over all the modes, most of which carry little heat, the phonons' widths are on average 40.7% of their frequencies, and would be 20.3% without four-phonon scattering. Four-phonon collisions make 45% of the scattering of those that carry the heat.", "Half of the heat is carried by phonons below 51 cm⁻¹, and nine tenths below 632, in a spectrum that reaches 709 and whose widest gap runs from 375 to 599. Half is carried by free paths of over 0.21 nm, in modes that hold 4.1% of the heat capacity. Half is carried by phonons that are faster than 1.1 km/s, and half by those that live longer than 0.25 ps. These medians follow whichever modes still carry the heat, so more scattering can raise them.", "By frequency, in steps of 100 cm⁻¹ from zero, the shares of the heat are 59, 16, 3, 6, 0, 0 and 16%. By branch, counted from the lowest at each wavevector, the first 6 carry 16, 21, 5, 3, 1 and 1%, and the other 66 together 53%.", "These are the 8 modes with the largest shares of the heat on this mesh of 225 wavevectors, each with its number of equivalent wavevectors, its frequency, speed and lifetime, and their joint share: branch 2 at q = (1/9, 0, 0), ×2, 10 cm⁻¹, 1.3 km/s, 8.4 ps, 3.5%; branch 2 at q = (0, 1/5, 1/5), ×4, 12 cm⁻¹, 1.3 km/s, 3.3 ps, 2.6%; branch 1 at q = (0, 1/5, 0), ×2, 8 cm⁻¹, 1.2 km/s, 7.5 ps, 2.1%; branch 2 at q = (0, 1/5, 0), ×2, 8 cm⁻¹, 1.3 km/s, 6.0 ps, 1.9%; branch 3 at q = (0, 1/5, 0), ×2, 15 cm⁻¹, 2.0 km/s, 2.2 ps, 1.8%; branch 2 at q = (1/9, 1/5, 0), ×4, 12 cm⁻¹, 1.2 km/s, 2.8 ps, 1.7%; branch 1 at q = (1/9, 0, 0), ×2, 9 cm⁻¹, 1.3 km/s, 3.4 ps, 1.3%; branch 2 at q = (1/9, 1/5, 1/5), ×4, 16 cm⁻¹, 1.1 km/s, 2.5 ps, 1.2%. The modes nearest Γ also stand for the longer waves that the mesh misses, so their shares, and those of the lowest frequencies, depend on the mesh. The four-phonon rates are sampled at random, so the lifetime and share of a mode that is scattered mostly that way can be far off.", "It would be 13% higher without four-phonon scattering, the same with one isotope of each element, and the same by relaxation times. Tunnelling between modes gives 88% of it, or 0.50 W/(m K), which is left out of the shares of the heat above. In grains of 100 nm, whose walls scatter every phonon, it is 0.57 W/(m K), or 100% as much. That includes 0.50 W/(m K) of tunnelling, which was calculated again with the walls' scattering added to the modes' widths. Of the heat in those grains, tunnelling aside, half is carried below 54 cm⁻¹ and nine tenths below 632, and the lowest three branches carry 41%. With tunnelling, the conductivity within such a grain is 0.59 W/(m K) along a, 0.61 along b and 0.53 along c. Tunnelling isn't calculated again for the mean values without four-phonon scattering and with one isotope of each element, but is held at 0.50 W/(m K).", "By the fitted force constants, the lowest optical mode at Γ is 25 cm⁻¹, with 75% of its kinetic energy on Ag (59% on Ag2 and 16% on Ag1) and 17% on Te; and the lowest mode of the waves that double the cell, at q = (0, 1/2, 0), is 18 cm⁻¹, moving the atoms mostly along c, with 62% of its kinetic energy on Ag (36% on Ag2 and 26% on Ag1), 27% on Te and 11% on O. Under 40 cm⁻¹ the fit can be off by tens of cm⁻¹, and can hide a weak instability. A mode can be low because its atoms are heavy, so these shares needn't show which atom is held most loosely.", "At 600 K its phonons are strongly damped. Heat then also shifts their frequencies, which is left out, and can change the value by a third or more.", "A separate calculation of its harmonic spectrum, by frozen waves, found no imaginary mode at its own wavevectors."]}, "run_times": {"this_property": ["Drawing of randomly displaced supercells: 2 s on 4 vCPUs (Intel Xeon).", "r²SCAN single point, 64 runs: from 6 s (72 atoms, 4 k-points) to 78 s (120 atoms, 6 k-points) on 16 vCPUs, summing to 24 min.", "r²SCAN single point, 10 runs: from 16 s (72 atoms, 3 k-points) to 36 s (120 atoms, 1 k-point) on 4 vCPUs (AMD EPYC), summing to 5.0 min.", "r²SCAN DFPT permittivity and Born charges with their ground state (24 atoms, 48 k-points, further k-points of its own for the field's response): 29 s on 16 vCPUs (AMD EPYC).", "phono3py and FourPhonon, phonon Boltzmann transport with three-phonon scattering and randomly sampled four-phonon processes, after a fit of force constants to given forces (24 atoms, 225 three-phonon q-points): 6.1 min on 16 vCPUs (AMD EPYC).", "Together these used 8.5 vCPU-hours."]}}